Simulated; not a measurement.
{"formula": "CrRh2Ir", "space_group": "P4/mmm", "property": "magnetic ground state among collinear orders", "method": {"name": "r²SCAN", "program": "dft", "known_error": "On metals of V to Ni other than oxides and halides in our tests, it told rightly whether a magnet has a net moment or is an antiferromagnet in 82 of 96, made strong magnets' net moments 14% too large on average, and gave moments to 13 of 22 that have no magnetic order. Its competing phases and elements may have used any of our builds. Put on one zero, their energies agreed within 0.13 meV per atom in nine of ten, but about one magnetic run in fifty ended in another state."}, "notes": ["The moments are spins alone, and a site's is that within a sphere whose radius is about 0.4 of its atom's shortest bond.", "The values with spin–orbit coupling rest on a further run, with no atom moved and the spins started along c. All the others leave it out.", "r²SCAN puts the magnetic metals Cr, Fe and Co too low in energy beside many of their compounds, so one that has been made can seem unstable, most of all where that element is among its competing phases.", "Plain r²SCAN's moments in the antiferromagnetic metals that we tested were about right where the measured ones are large, but 1 to 2 μB too high where those are about 2 μB or less. Plain r²SCAN also gives moments, small or large, to many metals that have no magnetic order."], "caution": "Some of these results are doubtful; see the notes after them.", "structure": {"cell": {"a": 3.785, "c": 3.807}, "sites": [["Cr", "1a", 0, 0, 0], ["Rh", "2e", 0, 0.5, 0.5], ["Ir", "1c", 0.5, 0.5, 0]], "relaxed_in": "r²SCAN", "starting_structure": "a calculated one from the Open Quantum Materials Database"}, "values": {"magnetic_order": "antiferromagnetic", "kind_of_order_is_decided_in_this_method": false, "net_moment_μB_per_formula_unit": 0.0, "site_moments_μB": {"Cr": [2.7, -2.7]}, "with_spin_orbit": {"sizes_of_spin_moments_μB": {"Cr": 2.74}}, "without_it_on_the_same_k_points": {"sizes_of_spin_moments_μB": {"Cr": 2.76}}, "list_of_orders": [{"order": "the ground state's order (spins opposed in all of the Cr–Cr pairs at 3.78 Å and all at 3.80 Å)", "energy_meV_per_magnetic_atom": -5.3}, {"order": "parallel spins", "energy_meV_per_magnetic_atom": 0}, {"order": "spins opposed in 1/4 of the Cr–Cr pairs at 3.78 Å and none at 3.80 Å", "energy_meV_per_magnetic_atom": 51}, {"order": "spins opposed in half of the Cr–Cr pairs at 3.78 Å and none at 3.80 Å", "energy_meV_per_magnetic_atom": 108}]}, "ground_state": {"method": "r²SCAN", "program": "dft", "energy_above_hull_meV_per_atom": 6}, "notes_on_the_results": {"notes": ["By their coarse meshes of k-points, the list's energies can be several meV off.", "The magnetic order is undecided, since the lowest states are too close to rank with confidence. One of them has a net moment of 1.5 μB per formula unit, and the values are for another. Spins are opposed in all of the Cr–Cr pairs at 3.79 Å and in all at 3.81 Å. The spins form alternating (111) layers, 2.2 Å apart.", "This is the lowest state found from nine collinear starts. The list's distances and energies, per Cr, are from rougher runs with fewer k-points, on the structure relaxed from parallel spins. With the two compared states relaxed and with the full k-points, this state lies 0.7 meV per Cr below parallel spins. The list leaves out further states, from +147 up."]}}